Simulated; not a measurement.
{"material": "amorphous Y₆₆Zr₁₈Si₉Hf₇ oxide", "nominal_atomic_percent": {"Hf": 2.62, "O": 62.55, "Si": 3.37, "Y": 24.72, "Zr": 6.74}, "how_its_cells_were_made": "The learned potential PET-MAD-S 1.6 cooled 6 melts of about 100 atoms (starting temperature 3500 to 4000 K) at 77 to 270 K/ps, with its pressure corrected to DFT's, to 45% of their starting temperature, and then to 300 K in a few ps. VASP, in r²SCAN+rVV10 without spin, then relaxed each glass's atoms and volume at 0 K. Springs kept the hot anions from pairing. So fast a quench leaves more disorder than a real glass has, and the composition may really crystallise or unmix.", "cell": "Number 3 of 6. One cell's values scatter about the glass's.", "atoms_in_the_cell": {"Hf": 3, "O": 60, "Si": 3, "Y": 24, "Zr": 6}, "structure": {"method": "A learned potential's quench, last relaxed in r²SCAN+rVV10 by our DFT code.", "cubic_cell_side_angstrom": 10.934, "positions_angstrom": {"Hf": [[0.02, 0.93, 7.95], [10.65, 8.77, 8.98], [1.75, 8.59, 3.56]], "O": [[0.5, 7.79, 5.13], [9.43, 8.34, 10.57], [4.84, 6.37, 9.29], [1.73, 10.41, 4.58], [4.55, 10.45, 5.95], [7.18, 4.66, 0.17], [3.67, 0.46, 8.12], [3.17, 8.03, 5.15], [0.6, 9.29, 2.18], [6.87, 10.61, 9.76], [0.54, 9.88, 7.43], [0.31, 5.12, 6.32], [3.66, 4.37, 2.69], [3.34, 9.3, 2.35], [9.19, 9.75, 3.67], [0.23, 7.03, 8.06], [3.92, 1.59, 2.33], [4.4, 3.02, 0.13], [5.56, 6.43, 5.46], [2.97, 8.08, 7.78], [10.24, 2.74, 2.05], [2.96, 5.25, 5.75], [6.25, 1.42, 1.29], [10.82, 2.17, 4.67], [9.63, 10.72, 9.26], [8.68, 2.49, 10.6], [2.43, 5.55, 8.32], [5.55, 9.36, 3.62], [7.41, 9.85, 5.61], [8.11, 4.31, 6.6], [1.19, 0.67, 9.64], [9.57, 0.37, 6.5], [1.37, 8.48, 10.14], [5.5, 3.76, 5.46], [5.99, 8.52, 8.11], [7.11, 6.09, 8.32], [6.41, 4.09, 2.85], [9.16, 4.17, 3.99], [2.98, 5.88, 0.31], [4.47, 3.2, 8.08], [7.07, 9.58, 1.67], [5.27, 6.79, 2.25], [1.81, 6.62, 3.04], [1.46, 2.41, 7.52], [4.05, 8.65, 10.78], [1.2, 3.51, 10.46], [3.4, 2.09, 4.98], [6.76, 7.64, 10.61], [9.49, 5.16, 9.27], [8.39, 1.44, 3.67], [9.84, 2.6, 8.12], [7.12, 1.63, 7.34], [1.19, 0.9, 1.5], [10.29, 5.77, 1.64], [5.84, 1.18, 4.27], [9.32, 0.31, 1.19], [3.98, 0.5, 10.9], [8.99, 8.49, 7.67], [0.81, 4.24, 3.59], [8.75, 6.84, 5.09]], "Si": [[10.43, 3.28, 3.54], [4.7, 1.63, 0.92], [6.25, 7.21, 9.12]], "Y": [[2.03, 10.11, 0.61], [5.1, 5.03, 0.83], [1.54, 4.8, 1.48], [3.87, 0.03, 3.88], [8.68, 2.29, 5.82], [8.77, 6.21, 0.12], [10.67, 0.32, 3.0], [7.89, 3.54, 8.97], [9.11, 6.24, 7.24], [0.46, 4.35, 8.56], [7.85, 10.52, 7.79], [7.91, 2.78, 1.65], [10.5, 6.16, 3.82], [2.58, 9.93, 6.67], [4.65, 5.13, 7.27], [4.85, 10.07, 9.34], [5.04, 1.68, 6.58], [1.73, 3.36, 5.52], [3.85, 6.19, 3.93], [2.96, 2.18, 9.39], [7.21, 5.15, 4.76], [9.68, 9.13, 5.64], [10.71, 1.77, 0.06], [5.61, 8.58, 5.75]], "Zr": [[8.31, 9.99, 0.1], [4.91, 2.96, 3.66], [7.35, 10.61, 3.62], [2.87, 7.12, 9.71], [5.26, 8.61, 1.64], [1.74, 6.72, 6.6]]}}, "density": {"method": "The volume that VASP's r²SCAN+rVV10 gave after the learned potential's quench.", "known_error": "It was 4% from the measured density (root mean square) in 45 oxide glasses and dense films.", "g_per_cm3": 5.41}, "thermal_conductivity": {"method": "Calculated by the harmonic theory of Allen and Feldman, in r²SCAN+rVV10 without spin, by our plane-wave PAW DFT code. That relaxed the cell's atoms again at its volume, to 0.003 eV/Å, and found its force constants by perturbation theory, at 500 eV and Γ. They were interpolated to 4×4×4 wavevectors, with the long-ranged forces of the Born charges. A mode's diffusivity sums its couplings to the others by the heat flux, and we gave that sum's delta function a Gaussian's standard deviation of 1.1 meV, which is four spacings of the lower half of the modes. The modes have Bose–Einstein statistics, and the structure is frozen at every temperature. Anharmonicity, the long free paths of sound waves, any electrons' heat and a film's interfaces are left out.", "known_error": "It usually reads low, and it failed its check on films. For about 55 bulk oxide glasses at room temperature, it gave a median 0.8 of the measured value, and 0.65 to 1.1 for eight in ten. About a quarter of those were measured as diffusivities, which we multiplied by our own heat capacities. For 19 oxide and nitride films the median was 0.8 too, but that range was 0.5 to 1.6, and it predicted the changes between one laboratory's films no better than assuming none. In–Zn and In–Ga–Zn oxides read 0.45 to 0.75, and no oxide of Hf or Zr could be checked. Other temperatures are nearly unchecked, and the cold values can be much lower still, as Si₃N₄'s was at 100 K.", "at_300_k_w_per_m_k": 0.864, "along_x_y_and_z_at_300_k_w_per_m_k": [0.846, 0.876, 0.871], "by_temperature_w_per_m_k": {"100 K": 0.461, "150 K": 0.627, "200 K": 0.739, "250 K": 0.814, "300 K": 0.864, "400 K": 0.924, "500 K": 0.957, "600 K": 0.975}}, "dielectric_response": {"method": "Perturbation theory in r²SCAN+rVV10 by our DFT code, on a shifted 2×2×2 mesh, with the ions' part from the harmonic modes at Γ. One soft mode can dominate that part in a cell.", "known_error": "These weren't themselves checked against measurements. In 356 oxide cells both constants were a median 2% above those of a method in VASP, whose static constant erred by about 25% against measured oxides. That one was 1.6 to 1.8 times too high for five of nine films with much La or Zr, and only 0.4 to 0.6 of the four highest measured constants, those of Nb₂O₅, SrTa₂O₆, LaLuO₃ and a bismuth borate.", "electronic_dielectric_constant": 3.95, "static_dielectric_constant": 18.4, "mean_born_charges_e": {"Hf": 4.69, "O": -2.39, "Si": 3.22, "Y": 3.76, "Zr": 4.87}}, "notes_on_the_results": {"remarks": ["3 of the 6 melts showed Bragg peaks at first, and ended amorphous only when cooled again, faster."]}, "run_times": ["r²SCAN+rVV10 relaxation, perturbation theory with a field and Allen–Feldman sums in our DFT code (96 atoms): 566 s on 16 vCPUs (AMD EPYC)."]}